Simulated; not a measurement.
{"formula": "ZnSiP", "space_group": "Cm", "property": "electric field gradients and quadrupole couplings", "method": {"name": "r²SCAN+rVV10", "program": "dft", "known_error": "In our tests on 74 crystals, 83 quadrupole couplings of various elements lay typically 10% from the measured ones, and within 25% four times in five, though small ones can be far off."}, "notes": ["The gradients are for atoms at rest. Vzz is the tensor's principal value of largest size. A coupling is the size of eQVzz/h, for the isotope's tabulated quadrupole moment Q (Stone, IAEA, INDC(NDS)-0833, 2021). A site's number counts its element's sites in the structure's order."], "values": {"sites": {"Zn1": {"Vzz_1e21_V_per_m2": 14.4, "asymmetry": 0.01, "Vzz_axis": "at 79° to its shortest bond (to P)", "isotope": "67Zn", "quadrupole_coupling_size_MHz": 42.4, "highest_NQR_line_MHz": 12.7}, "Zn2": {"Vzz_1e21_V_per_m2": 14.2, "asymmetry": 0.01, "Vzz_axis": "at 81° to its shortest bond (to P)", "isotope": "67Zn", "quadrupole_coupling_size_MHz": 42.0, "highest_NQR_line_MHz": 12.6}, "Si1": {"Vzz_1e21_V_per_m2": 1.41, "asymmetry": 0.26}, "Si2": {"Vzz_1e21_V_per_m2": 1.66, "asymmetry": 0.21}, "P1": {"Vzz_1e21_V_per_m2": 5.29, "asymmetry": 0.19}, "P2": {"Vzz_1e21_V_per_m2": 5.74, "asymmetry": 0.22}}}, "structure": {"cell": {"a": 6.799, "b": 3.974, "c": 8.455, "beta": 98.24}, "sites": [["Zn", "2a", 0, 0, 0], ["Zn", "2a", 0.4531, 0, 0.7326], ["Si", "2a", 0.0398, 0, 0.4138], ["Si", "2a", 0.6897, 0, 0.322], ["P", "2a", 0.1095, 0, 0.6837], ["P", "2a", 0.6739, 0, 0.0504]], "relaxed_in": "r²SCAN+rVV10", "starting_structure": "a calculated one from the Alexandria database"}, "ground_state": {"method": "r²SCAN+rVV10", "program": "dft", "energy_above_hull_meV_per_atom": 96, "magnetic_order": "none"}, "notes_on_the_results": {"notes": ["At Si1, Si2, P1 and P2, a coarser mesh of k-points may change the gradient by up to a quarter, or by 0.04 × 10²¹ V/m² where it is small."]}, "run_times": {"this_property": ["r²SCAN+rVV10 single point with electric field gradients, 2 runs (6 atoms): 17 s (1,792 k-points) and 29 s (3,528 k-points) on 16 vCPUs (AMD EPYC)."]}}